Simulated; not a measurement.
{"series": "A free film of wurtzite (P6₃mc) AlN with (11-20) faces, 10 layers of cations thick, bare", "what_changes": "the strain", "about": "These values are gathered from the members' own records, and the series may have further members that aren't given here. A pair of members is compared in the methods that have both. The methods disagree on it if two put it in opposite orders, each by more than any stated margin, and it's otherwise too close to tell if one is within that margin. Signs are counted likewise. A percentage is null where the mean size is within the margin. Agreement between methods doesn't show that they're right.", "quantities": [{"quantity": "the mean surface energy of its two faces, in J/m²", "methods_and_checks": ["Single points, in VASP unless another code is named, on r²SCAN+rVV10 structures that the learned potential PET-MAD searched, at 0 K with static nuclei. One-shot HSE06 is HSE06's energy and levels on r²SCAN+rVV10's orbitals, without self-consistency. r²SCAN+rVV10's bare surface energies, as means over Wulff shapes, against 17 measured on oxides, nearly all by calorimetry on powders: 28% off on average (our mark is 25%), and 7 are too large in size; the changes between them are 79% off (mark 50%), and 37 of 49 go the right way. This missed our marks. The measurements disagree too: monoclinic ZrO2 has 3.45 J/m² by its heat of solution (Radha et al., 2009), and 1.93 by that of adsorbing water (Drazin and Castro, 2015). r²SCAN+rVV10's shifts of the outer atoms, against 18 from diffraction on TiO2, Al2O3, MgO and ZnO: 64% off on average (our mark is 40%), and 12 are too large in size; 16 of 18 have the right sign. This missed our marks. A search with twice the effort, from another seed, found a lower form, by over 0.02 J/m², in 0 of 40 bare films that keep their phase. The largest gain was 0.00 J/m², or 0% of their mean surface energy. The records give the forms so found, but a film with no such start may have missed as much."], "members": [{"member": "at -2% biaxial strain", "r²SCAN+rVV10": 2.87, "r²SCAN": 2.664, "PBEsol": 2.551, "LDA": 2.704, "one-shot HSE06": 2.574}, {"member": "at its crystal's own lattice", "r²SCAN+rVV10": 2.743, "r²SCAN": 2.542, "PBEsol": 2.444, "LDA": 2.581, "one-shot HSE06": 2.453}, {"member": "at +2% biaxial strain", "r²SCAN+rVV10": 2.59, "r²SCAN": 2.395, "PBEsol": 2.31, "LDA": 2.43, "one-shot HSE06": 2.306}, {"member": "with its lattice free", "r²SCAN+rVV10": 2.741, "r²SCAN": 2.538, "PBEsol": 2.436, "LDA": 2.583, "one-shot HSE06": 2.449}], "agreement": {"margin": 0.02, "all methods": {"on_each_member's_sign": {"agree": 4, "disagree": 0}, "on_each_pair's_order": {"agree": 5, "disagree": 0, "too_close_to_tell": 1}}, "r²SCAN against r²SCAN+rVV10": {"on_each_member's_sign": {"agree": 4, "disagree": 0}, "on_each_pair's_order": {"agree": 5, "disagree": 0, "too_close_to_tell": 1}, "mean_difference": -0.201, "mean_absolute_difference_as_percent_of_the_mean_size": 7.4, "mean_absolute_difference_in_changes_between_members_as_percent_of_their_mean_size": 4.2}, "PBEsol against r²SCAN+rVV10": {"on_each_member's_sign": {"agree": 4, "disagree": 0}, "on_each_pair's_order": {"agree": 5, "disagree": 0, "too_close_to_tell": 1}, "mean_difference": -0.301, "mean_absolute_difference_as_percent_of_the_mean_size": 11.0, "mean_absolute_difference_in_changes_between_members_as_percent_of_their_mean_size": 14.6}, "LDA against r²SCAN+rVV10": {"on_each_member's_sign": {"agree": 4, "disagree": 0}, "on_each_pair's_order": {"agree": 5, "disagree": 0, "too_close_to_tell": 1}, "mean_difference": -0.161, "mean_absolute_difference_as_percent_of_the_mean_size": 5.9, "mean_absolute_difference_in_changes_between_members_as_percent_of_their_mean_size": 3.1}, "one-shot HSE06 against r²SCAN+rVV10": {"on_each_member's_sign": {"agree": 4, "disagree": 0}, "on_each_pair's_order": {"agree": 5, "disagree": 0, "too_close_to_tell": 1}, "mean_difference": -0.291, "mean_absolute_difference_as_percent_of_the_mean_size": 10.6, "mean_absolute_difference_in_changes_between_members_as_percent_of_their_mean_size": 4.5}}}, {"quantity": "the film's energy over the compound's usual crystal, in meV per cation", "methods_and_checks": ["Single points, in VASP unless another code is named, on r²SCAN+rVV10 structures that the learned potential PET-MAD searched, at 0 K with static nuclei. One-shot HSE06 is HSE06's energy and levels on r²SCAN+rVV10's orbitals, without self-consistency. r²SCAN+rVV10's bare surface energies, as means over Wulff shapes, against 17 measured on oxides, nearly all by calorimetry on powders: 28% off on average (our mark is 25%), and 7 are too large in size; the changes between them are 79% off (mark 50%), and 37 of 49 go the right way. This missed our marks. The measurements disagree too: monoclinic ZrO2 has 3.45 J/m² by its heat of solution (Radha et al., 2009), and 1.93 by that of adsorbing water (Drazin and Castro, 2015). r²SCAN+rVV10's shifts of the outer atoms, against 18 from diffraction on TiO2, Al2O3, MgO and ZnO: 64% off on average (our mark is 40%), and 12 are too large in size; 16 of 18 have the right sign. This missed our marks. A search with twice the effort, from another seed, found a lower form, by over 0.02 J/m², in 0 of 40 bare films that keep their phase. The largest gain was 0.00 J/m², or 0% of their mean surface energy. The records give the forms so found, but a film with no such start may have missed as much."], "members": [{"member": "at -2% biaxial strain", "r²SCAN+rVV10": 481.4, "r²SCAN": 451.0, "PBEsol": 436.0, "LDA": 447.9, "one-shot HSE06": 434.8}, {"member": "at its crystal's own lattice", "r²SCAN+rVV10": 457.1, "r²SCAN": 423.7, "PBEsol": 407.3, "LDA": 430.0, "one-shot HSE06": 408.7}, {"member": "at +2% biaxial strain", "r²SCAN+rVV10": 471.3, "r²SCAN": 435.0, "PBEsol": 413.3, "LDA": 448.6, "one-shot HSE06": 421.1}, {"member": "with its lattice free", "r²SCAN+rVV10": 456.7, "r²SCAN": 422.9, "PBEsol": 406.0, "LDA": 430.4, "one-shot HSE06": 408.1}], "agreement": {"margin": 3.0, "all methods": {"on_each_member's_sign": {"agree": 4, "disagree": 0}, "on_each_pair's_order": {"agree": 4, "disagree": 0, "too_close_to_tell": 2}}, "r²SCAN against r²SCAN+rVV10": {"on_each_member's_sign": {"agree": 4, "disagree": 0}, "on_each_pair's_order": {"agree": 5, "disagree": 0, "too_close_to_tell": 1}, "mean_difference": -33.5, "mean_absolute_difference_as_percent_of_the_mean_size": 7.2, "mean_absolute_difference_in_changes_between_members_as_percent_of_their_mean_size": 20.5}, "PBEsol against r²SCAN+rVV10": {"on_each_member's_sign": {"agree": 4, "disagree": 0}, "on_each_pair's_order": {"agree": 5, "disagree": 0, "too_close_to_tell": 1}, "mean_difference": -51.0, "mean_absolute_difference_as_percent_of_the_mean_size": 10.9, "mean_absolute_difference_in_changes_between_members_as_percent_of_their_mean_size": 43.8}, "LDA against r²SCAN+rVV10": {"on_each_member's_sign": {"agree": 4, "disagree": 0}, "on_each_pair's_order": {"agree": 4, "disagree": 0, "too_close_to_tell": 2}, "mean_difference": -27.4, "mean_absolute_difference_as_percent_of_the_mean_size": 5.9, "mean_absolute_difference_in_changes_between_members_as_percent_of_their_mean_size": 37.6}, "one-shot HSE06 against r²SCAN+rVV10": {"on_each_member's_sign": {"agree": 4, "disagree": 0}, "on_each_pair's_order": {"agree": 5, "disagree": 0, "too_close_to_tell": 1}, "mean_difference": -48.4, "mean_absolute_difference_as_percent_of_the_mean_size": 10.4, "mean_absolute_difference_in_changes_between_members_as_percent_of_their_mean_size": 12.5}}}, {"quantity": "the film's gap, in eV", "methods_and_checks": ["Single points, in VASP unless another code is named, on r²SCAN+rVV10 structures that the learned potential PET-MAD searched, at 0 K with static nuclei. One-shot HSE06 is HSE06's energy and levels on r²SCAN+rVV10's orbitals, without self-consistency. The crystals' ionisation energies in HSE06, one-shot or self-consistent, against 9 from photoemission on oxides and GaN: 7% off on average (our mark is 10%), and 3 are too large in size; the changes between them are 71% off (mark 50%), and 24 of 27 go the right way. This missed our marks. A search with twice the effort, from another seed, found a lower form, by over 0.02 J/m², in 0 of 40 bare films that keep their phase. The largest gain was 0.00 J/m², or 0% of their mean surface energy. The records give the forms so found, but a film with no such start may have missed as much. One-shot gaps are wider than self-consistent ones by 10% in TiO2, 32% in CeO2, and within 5% of them in our other compounds that had both."], "members": [{"member": "at -2% biaxial strain", "r²SCAN+rVV10": 3.7, "one-shot HSE06": 4.42}, {"member": "at its crystal's own lattice", "r²SCAN+rVV10": 3.72, "one-shot HSE06": 4.45}, {"member": "at +2% biaxial strain", "r²SCAN+rVV10": 3.54, "one-shot HSE06": 4.27}, {"member": "with its lattice free", "r²SCAN+rVV10": 3.7, "one-shot HSE06": 4.43}], "agreement": {"margin": 0.05, "one-shot HSE06 against r²SCAN+rVV10": {"on_each_member's_sign": {"agree": 4, "disagree": 0}, "on_each_pair's_order": {"agree": 3, "disagree": 0, "too_close_to_tell": 3}, "mean_difference": 0.727, "mean_absolute_difference_as_percent_of_the_mean_size": 19.8, "mean_absolute_difference_in_changes_between_members_as_percent_of_their_mean_size": 5.6}}}, {"quantity": "the crystal's ionisation energy through the film's faces, as their mean, in eV", "methods_and_checks": ["Single points, in VASP unless another code is named, on r²SCAN+rVV10 structures that the learned potential PET-MAD searched, at 0 K with static nuclei. One-shot HSE06 is HSE06's energy and levels on r²SCAN+rVV10's orbitals, without self-consistency. The crystals' ionisation energies in HSE06, one-shot or self-consistent, against 9 from photoemission on oxides and GaN: 7% off on average (our mark is 10%), and 3 are too large in size; the changes between them are 71% off (mark 50%), and 24 of 27 go the right way. This missed our marks. A search with twice the effort, from another seed, found a lower form, by over 0.02 J/m², in 0 of 40 bare films that keep their phase. The largest gain was 0.00 J/m², or 0% of their mean surface energy. The records give the forms so found, but a film with no such start may have missed as much. One-shot gaps are wider than self-consistent ones by 10% in TiO2, 32% in CeO2, and within 5% of them in our other compounds that had both."], "members": [{"member": "at -2% biaxial strain", "r²SCAN+rVV10": 6.06, "one-shot HSE06": 6.63}, {"member": "at its crystal's own lattice", "r²SCAN+rVV10": 6.22, "one-shot HSE06": 6.78}, {"member": "at +2% biaxial strain", "r²SCAN+rVV10": 6.32, "one-shot HSE06": 6.89}, {"member": "with its lattice free", "r²SCAN+rVV10": 6.23, "one-shot HSE06": 6.8}], "agreement": {"margin": 0.05, "one-shot HSE06 against r²SCAN+rVV10": {"on_each_member's_sign": {"agree": 4, "disagree": 0}, "on_each_pair's_order": {"agree": 5, "disagree": 0, "too_close_to_tell": 1}, "mean_difference": 0.567, "mean_absolute_difference_as_percent_of_the_mean_size": 9.1, "mean_absolute_difference_in_changes_between_members_as_percent_of_their_mean_size": 3.8}}}, {"quantity": "the mean surface stress, in N/m", "methods_and_checks": ["Single points, in VASP unless another code is named, on r²SCAN+rVV10 structures that the learned potential PET-MAD searched, at 0 K with static nuclei. One-shot HSE06 is HSE06's energy and levels on r²SCAN+rVV10's orbitals, without self-consistency. It hasn't been checked against measurements. A search with twice the effort, from another seed, found a lower form, by over 0.02 J/m², in 0 of 40 bare films that keep their phase. The largest gain was 0.00 J/m², or 0% of their mean surface energy. The records give the forms so found, but a film with no such start may have missed as much."], "members": [{"member": "at -2% biaxial strain", "r²SCAN+rVV10": 0.22}, {"member": "at its crystal's own lattice", "r²SCAN+rVV10": -0.79}, {"member": "at +2% biaxial strain", "r²SCAN+rVV10": -1.57}]}, {"quantity": "the polar shift in the film's middle, as a percentage of the crystal's", "methods_and_checks": ["Single points, in VASP unless another code is named, on r²SCAN+rVV10 structures that the learned potential PET-MAD searched, at 0 K with static nuclei. One-shot HSE06 is HSE06's energy and levels on r²SCAN+rVV10's orbitals, without self-consistency. It hasn't been checked against measurements. A search with twice the effort, from another seed, found a lower form, by over 0.02 J/m², in 0 of 40 bare films that keep their phase. The largest gain was 0.00 J/m², or 0% of their mean surface energy. The records give the forms so found, but a film with no such start may have missed as much."], "members": [{"member": "at -2% biaxial strain", "r²SCAN+rVV10": 100.0}, {"member": "at its crystal's own lattice", "r²SCAN+rVV10": 100.0}, {"member": "at +2% biaxial strain", "r²SCAN+rVV10": 100.0}, {"member": "with its lattice free", "r²SCAN+rVV10": 100.0}]}]}